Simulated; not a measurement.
{"formula": "C5H8N2O2", "space_group": "Pnma", "property": "effective masses", "method": {"name": "r²SCAN+rVV10 without spin–orbit coupling or phonons, as the bare bands' conductivity masses, averaged over each edge's carriers at 300 K", "program": "The DFT code and BoltzTraP2 26.3.1"}, "notes": ["A carrier's mass is the harmonic mean over directions.", "The distance to the next band is the least at one k-point, among the states within 0.1 eV of the edge.", "Coordinates of k are in the reciprocal axes of the conventional cell.", "The remaining notes are on the crystal's structure and ground state.", "In a crystal of molecules, the gap in r²SCAN+rVV10 was typically 35 to 45% narrower than by G₀W₀ in our tests."], "structure": {"cell": {"a": 6.287, "b": 6.033, "c": 15.403}, "sites": [["C", "4c", 0.0526, 0.25, 0.173], ["C", "4c", 0.0975, 0.25, 0.4873], ["C", "4c", 0.2051, 0.25, 0.4107], ["C", "4c", 0.2158, 0.25, 0.5666], ["C", "4c", 0.4311, 0.25, 0.4101], ["H", "4c", 0.0278, 0.25, 0.8882], ["H", "4c", 0.1212, 0.25, 0.3493], ["H", "4c", 0.2196, 0.25, 0.7502], ["H", "4c", 0.2231, 0.25, 0.1606], ["H", "4c", 0.3729, 0.25, 0.832], ["H", "4c", 0.4251, 0.25, 0.0092], ["H", "8d", 0.0115, 0.1032, 0.2112], ["O", "4c", 0.1366, 0.25, 0.6415], ["O", "4c", 0.2234, 0.25, 0.8136], ["N", "4c", 0.04, 0.25, 0.0173], ["N", "4c", 0.4311, 0.25, 0.557]], "relaxed_in": "r²SCAN+rVV10", "starting_structure": "a measured one from the Crystallography Open Database"}, "values": {"electron_mass_mₑ": 12, "electron_masses_by_direction_mₑ": {"along b": 7.3, "along c": 18, "along a": 21}, "electron_density_of_states_mass_mₑ": 14, "effective_density_of_conduction_states_at_300_K_per_cm3": 1.3e+21, "conduction_bottom_at": "near k = (0, 0.2, 0)", "distance_to_the_next_conduction_band_eV": 0.0, "hole_mass_mₑ": 3.4, "hole_masses_by_direction_mₑ": {"along b": 1.8, "along a": 3.5, "along c": 36}, "hole_density_of_states_mass_mₑ": 5.3, "effective_density_of_valence_states_at_300_K_per_cm3": 3.1e+20, "valence_top_at": "near k = (0.46, 0, 0)", "distance_to_the_next_valence_band_eV": 0.0}, "ground_state": {"method": "r²SCAN+rVV10", "program": "dft", "energy_above_hull_meV_per_atom": 191, "magnetic_order": "none"}, "notes_on_the_results": {"notes": ["The remaining notes are on the crystal's structure and ground state.", "Its volume ends 6% smaller than in the measured structure from which it began. The calculation leaves out thermal and zero-point expansion."], "on_the_method": {"known_error": "We have no test on crystals of molecules or on bands as narrow as its electrons' and holes', whose masses depend strongly on the functional, and whose real carriers often hop as small polarons."}}, "run_times": {"this_property": ["r²SCAN+rVV10 single point with band energies, 7 runs (68 atoms, 18 k-points): from 8 s (bands at 2 k-points) to 54 s (bands at 320 k-points) on 16 vCPUs, summing to 3.2 min.", "BoltzTraP2, band interpolation and Boltzmann transport (68 atoms, 8 bands, 357 irreducible k-points): 12 s on 4 vCPUs (AMD EPYC).", "Together these used 53 vCPU-minutes."]}}